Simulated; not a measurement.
{"formula": "Sr4SbNTe", "space_group": "Cmcm", "property": "Seebeck coefficient against doping and temperature", "of": {"carriers": "holes"}, "method": {"name": "Boltzmann equation at a constant relaxation time, on HSE06's bands with spin–orbit coupling, as our own script fitted them to its levels and r²SCAN's", "program": "The DFT code and BoltzTraP2 26.3.1", "known_error": "In our tests on 16 doped crystals with gaps under 1 eV in r²SCAN, it missed 66 measured coefficients by 20 μV/K in the median, and nine in ten by under 70. Our checks add no k-points between the lines that a note describes, so a value can occasionally be off by several times what they show, above all where many bands cross near an edge, as in a supercell."}, "notes": ["Each mass is that of one parabolic band with as many holes and the same conductivity or Seebeck coefficient.", "The values without an axis are for grains of all orientations side by side.", "While one sign of carrier conducts, the coefficient depends on how the relaxation time changes with energy, and not on its length. The second set of values has scattering in proportion to the density of states, which in doped crystals missed measurements by more, nearly always falling short, and sometimes had the wrong sign.", "Doping only moves the Fermi level in the static crystal's bands, which is crude at 10²¹ per cm³. Phonon drag and polarons are left out, and whether the crystal can be so doped or so heated isn't calculated.", "The remaining notes are on the crystal's structure and ground state.", "Without spin–orbit coupling, a narrow gap in r²SCAN+rVV10 of a compound of Sb, Te, Hg or Tl can be too wide as well as too narrow."], "structure": {"cell": {"a": 7.178, "b": 16.815, "c": 7.179}, "sites": [["Sr", "4c", 0, 0.0883, 0.25], ["Sr", "4c", 0, 0.4061, 0.25], ["Sr", "8d", 0.25, 0.25, 0], ["Sb", "4c", 0, 0.89, 0.25], ["N", "4c", 0, 0.253, 0.25], ["Te", "4c", 0, 0.6083, 0.25]], "relaxed_in": "r²SCAN+rVV10", "starting_structure": "a calculated one from the Alexandria database"}, "values": {"net_doping_per_cm3": [1e+18, 1e+19, 1e+20, 1e+21], "seebeck_coefficient_microvolt_per_K": {"300 K": [424, 238, 95, 36], "600 K": [544, 349, 176, 68], "900 K": [612, 421, 236, 95]}, "seebeck_coefficient_with_scattering_by_density_of_states_microvolt_per_K": {"300 K": [339, 160, 42, 14], "600 K": [452, 259, 95, 24], "900 K": [505, 325, 145, 35]}, "seebeck_coefficient_by_axis_microvolt_per_K": {"a": {"300 K": [443, 255, 105, 32], "600 K": [560, 365, 187, 63], "900 K": [622, 431, 243, 91]}, "b": {"300 K": [429, 240, 84, 36], "600 K": [527, 331, 151, 64], "900 K": [586, 393, 207, 89]}, "c": {"300 K": [409, 225, 92, 39], "600 K": [538, 344, 177, 74], "900 K": [612, 422, 240, 101]}}, "conductivity_over_relaxation_time_1e18_per_ohm_m_s": {"300 K": [0.059, 0.58, 5.0, 34], "600 K": [0.05, 0.5, 4.5, 33], "900 K": [0.043, 0.43, 4.0, 31]}, "conductivity_over_relaxation_time_by_axis_1e18_per_ohm_m_s": {"a": {"300 K": [0.058, 0.58, 5.8, 45], "600 K": [0.056, 0.56, 5.5, 42], "900 K": [0.052, 0.52, 5.0, 39]}, "b": {"300 K": [0.035, 0.35, 3.0, 11], "600 K": [0.028, 0.28, 2.4, 12], "900 K": [0.022, 0.22, 1.9, 11]}, "c": {"300 K": [0.085, 0.8, 6.3, 46], "600 K": [0.065, 0.64, 5.7, 44], "900 K": [0.056, 0.55, 5.2, 42]}}, "undoped_seebeck_coefficient_microvolt_per_K": {"600 K": -221, "900 K": -171}, "undoped_seebeck_coefficient_with_scattering_by_density_of_states_microvolt_per_K": {"600 K": -604, "900 K": -471}, "undoped_seebeck_coefficient_by_axis_microvolt_per_K": {"a": {"600 K": -285, "900 K": -192}, "b": {"600 K": -41, "900 K": -106}, "c": {"600 K": -225, "900 K": -173}}, "undoped_conductivity_over_relaxation_time_1e18_per_ohm_m_s": {"600 K": 8.2e-05, "900 K": 0.0053}, "undoped_conductivity_over_relaxation_time_by_axis_1e18_per_ohm_m_s": {"a": {"600 K": 0.0001, "900 K": 0.0067}, "b": {"600 K": 3.8e-05, "900 K": 0.0024}, "c": {"600 K": 0.00011, "900 K": 0.0069}}, "undoped_carriers_of_each_sign_per_cm3": {"600 K": 630000000000000.0, "900 K": 4.5e+16}, "fermi_level_below_the_valence_band_top_eV": {"300 K": [-0.06, 0.01, 0.12, 0.36], "600 K": [-0.18, -0.06, 0.09, 0.34], "900 K": [-0.34, -0.16, 0.03, 0.32]}, "conductivity_mass_in_electron_masses": {"300 K": [0.48, 0.49, 0.56, 0.83], "600 K": [0.56, 0.57, 0.62, 0.86], "900 K": [0.65, 0.66, 0.7, 0.92]}, "seebeck_mass_in_electron_masses": {"300 K": [0.58, 0.62, 0.73, 1.2], "600 K": [0.74, 0.75, 0.84, 1.2], "900 K": [0.87, 0.88, 0.93, 1.1]}, "highest_power_factor_over_relaxation_time_1e10_W_per_m_K2_s": {"300 K": 5.2, "600 K": 17, "900 K": 30}, "doping_at_that_power_factor_per_cm3": {"300 K": 6e+20, "600 K": 5e+20, "900 K": 5e+20}, "seebeck_coefficient_at_that_power_factor_microvolt_per_K": {"300 K": 49, "600 K": 97, "900 K": 130}, "with_a_coefficient_of_at_least_100_microvolt_per_K": {"highest_power_factor_over_relaxation_time_1e10_W_per_m_K2_s": {"300 K": 4.7, "600 K": 17}, "doping_at_that_power_factor_per_cm3": {"300 K": 7e+19, "600 K": 4e+20}, "seebeck_coefficient_at_that_power_factor_microvolt_per_K": {"300 K": 114, "600 K": 101}}, "gap_of_these_bands_eV": 1.09}, "ground_state": {"method": "r²SCAN+rVV10", "program": "dft", "energy_above_hull_meV_per_atom": 26, "magnetic_order": "none"}, "notes_on_the_results": {"notes": ["The bands are r²SCAN's, corrected by a fit to HSE06's own levels at 48 k-points. Near the edges the fit misses a point that is left out of it by about 9 meV, on average.", "The bands have a gap of 1.09 eV, against a gap of 0.69 eV in r²SCAN with spin–orbit coupling.", "Within 0.3 eV of their top, the valence bands have maxima at Γ (one valley) and at Γ (one valley, 0.05 eV lower).", "The sums count the calculated bands' states within 1.2 eV of the band edges, with BoltzTraP2's limit on the Fermi function's argument (fd._FD_XMAX) set to 60. For the second set, our script finds the mean squared velocity at each energy in bins of 0.005 meV, on up to eight randomly shifted k-meshes.", "BoltzTraP2 interpolated the bands from 246 k-points that symmetry leaves distinct, and misses further points near the edges by about 1 meV. The crystal's lattice planes lie up to 8.4 Å apart, so each k-point near a band edge was put on a line of 16 across the zone, at right angles to those planes. As a check, the sums were repeated with lines of half as many, and with a Fourier series that is smoother from one line to the next, each time with other random shifts. That changes the given tables of Seebeck coefficients and conductivities by 1% or less, with a coefficient's size taken as at least 86 μV/K and at most 500.", "At 900 K and light doping, the undoped crystal's own electrons and holes shrink the second set's values. Those values then hang on the gap.", "The undoped values hang on the gap, and the coefficient above all on the assumption that electrons and holes have the same relaxation time. At 600 and 900 K they hold only for a perfect crystal, since a real one's defects can outnumber so few carriers. At 300 K so few carriers cross the gap that they aren't given.", "The highest power factor is sought among the dopings of 10¹⁷ to 10²¹ per cm³ that give the coefficient the carriers' own sign, and leave the Fermi level within 0.5 eV of the gap. At 300 and 600 K its coefficient is under 100 μV/K in size, so the carriers' own conduction of heat would leave a poor thermoelectric."]}, "run_times": {"this_property": ["r²SCAN single point, 2 runs (14 atoms): 13 s (24 k-points) and 33 s (120 k-points) on 4 vCPUs (AMD EPYC).", "r²SCAN single point with band energies (14 atoms, 75 k-points, bands at 62 k-points): 14 s on 16 vCPUs (AMD EPYC).", "r²SCAN single point with band energies (14 atoms, 75 k-points, bands at 8 k-points): 19 s on 4 vCPUs (AMD EPYC).", "r²SCAN+SOC single point with band energies, 5 runs (14 atoms, 48 k-points): from 16 s (bands at 6 k-points) to 69 s (bands at 68 k-points) on 16 vCPUs, summing to 3.1 min.", "Gaussian-process model of a hybrid's correction to the bands, 4 runs: 1 to 2 s each on 4 vCPUs (AMD EPYC), summing to 6 s.", "HSE06+SOC single point with band energies, 4 runs (14 atoms, 15 k-points, light settings): from 84 s (bands at 9 k-points) to 2.0 min (bands at 12 k-points) on 32 vCPUs (Intel Xeon), summing to 7.0 min.", "r²SCAN+SOC single point with band energies, 2 runs (14 atoms, 48 k-points, bands at 73 k-points): 93 s to 2.6 min each on 16 vCPUs (Intel Xeon).", "BoltzTraP2, band interpolation and Boltzmann transport, 3 runs (14 atoms, 10 bands): from 11 s (246 irreducible k-points) to 12 s (180 irreducible k-points) on 4 vCPUs (AMD EPYC), summing to 35 s.", "BoltzTraP2, band interpolation and search for valleys (14 atoms, 10 bands, 106 irreducible k-points): 4 s on 4 vCPUs (AMD EPYC).", "Together these used 5.8 vCPU-hours."]}}